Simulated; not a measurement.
{"formula": "CoAmO3", "space_group": "C2/m", "property": "relaxed structure and formation energy", "method": {"name": "r²SCAN+U (U = 2.3 eV on Co)", "program": "dft", "known_error": "On oxides and halides with a U in our tests, it missed measured formation enthalpies by 0.03 eV per atom and volumes by 1% on average."}, "notes": ["DFT took every step of the relaxation. No distortion of lower symmetry was looked for, except any that an order of spins or orbitals brings, so the crystal may be unstable against one.", "The values with spin–orbit coupling rest on a further run, with no atom moved and the spins started along c. All the others leave it out. With Pa to Cm we haven't tested the coupling's effect on the formation energy against measurement, and it can differ much between functionals and between programs.", "The hull is built from a list of measured and predicted phases of these elements, in the same method. Most of those were relaxed by a learned potential and then loosely by DFT, which in a few left the potential's cell as it was.", "The energies of the metals with a U, and of O₂, F₂ and Cl₂, each have a shift that is fitted to measured formation enthalpies.", "The density takes Am's mass number as 243.", "A label such as Co1 counts that element's sites, in the structure's order.", "The formation energy is relative to Co's fitted energy, distorted double hcp Am (antiferromagnetic in r²SCAN, unlike the real metal) and O₂'s fitted energy.", "Nearly all the compounds of Am from which the hull is built are copies of like elements' compounds, so a missing competing phase is likelier than usual.", "A partly filled 5f shell has several states in r²SCAN, and a calculation can end in one that is up to 0.1 eV per atom above the lowest, with another gap and another ranking of the magnetic orders. In our tests against measurement, r²SCAN bound trivalent americium too weakly, by about 0.8 eV for each Am atom, and tetravalent by 0.4. So it can make americium divalent where it really isn't.", "The moments on americium are the spins alone, without the orbital moment. In trivalent americium, the usual kind, the orbital moment cancels the spin, so americium may really have no moment.", "Americium has no stable isotope, so this crystal is radioactive.", "r²SCAN+U can choose the wrong magnetic order, or give one to a crystal that really has none."], "caution": "Some of these results are doubtful; see the notes after them.", "values": {"formation_energy_eV_per_atom": -2.155, "energy_above_hull_meV_per_atom": 252, "band_gap_eV": 0.08, "gap_is_direct": false, "least_direct_gap_eV": 0.2, "density_g_per_cm3": 10.32, "volume_Å3_per_atom": 11.27, "magnetic_order": "ferromagnetic", "kind_of_order_is_decided_in_this_method": true, "net_moment_μB_per_formula_unit": 6.0, "formation_energy_with_spin_orbit_eV_per_atom": -2.183, "band_gap_with_spin_orbit_eV": 0.0, "dimensions_of_bonding": 3, "is_polar": false, "nearest_neighbours_Å": {"Co–O": 1.88, "Am–O": 2.36}, "neighbours": {"Co1": "6 O (2 at 1.88 and 4 at 1.93 Å) [CoO₆ octahedron, angles 81 to 99°]", "Co2": "6 O (4 at 1.88 and 2 at 1.92 Å) [CoO₆ octahedron, angles 83 to 97°]", "Am": "9 O at 2.36 to 2.69 Å [3 more O at 3.35 to 3.40 Å]", "O1": "2 Co at 1.88 and 1.92 Å (80° apart) and 3 Am (1 at 2.36 and 2 at 2.66 Å)", "O2": "2 Co at 1.88 and 1.93 Å (80° apart) and 3 Am (1 at 2.46, 1 at 2.53 and 1 at 2.69 Å)"}, "shortest_distances_of_other_pairs_Å": {"Co–Co": 2.46, "Co–Am": 2.95, "Am–Am": 3.37}, "lowest_mixture_of_other_formulas": [{"formula": "AmO2", "space_group": "Fm-3m", "share_of_atoms": 0.6, "formation_energy_eV_per_atom": -3.191}, {"formula": "CoO", "space_group": "P6_3mc", "share_of_atoms": 0.4, "formation_energy_eV_per_atom": -1.233, "structure_is_from": "the Materials Project"}], "energy_above_that_mixture_meV_per_atom": 252}, "structure": {"cell": {"a": 9.057, "b": 5.212, "c": 4.911, "beta": 103.61}, "sites": [["Co", "2a", 0, 0, 0], ["Co", "2c", 0, 0, 0.5], ["Am", "4i", 0.3265, 0, 0.2805], ["O", "4i", 0.1652, 0, 0.8276], ["O", "8j", 0.0851, 0.2401, 0.2954]], "relaxed_in": "r²SCAN+U (U = 2.3 eV on Co)", "before_relaxation": {"source": "a guess, made by putting other elements into another crystal's structure, with its cell estimated from like compounds, by learned potentials and a fit to DFT's volumes", "left_out_as_compressed": true, "compared_with": "the relaxed cell, which is over 3% larger"}}, "notes_on_the_results": {"notes": ["One compound that might be among its lowest competing phases, Co₃Am₄O₁₀ (structure by analogy, space group P2_1/c, with 68 atoms in its primitive cell), went uncalculated, so the energy above the hull may be too low.", "Through its 6 O, Co1 shares faces with 2 Co and 2 Am, edges with 4 Am, and corners with 4 Am. Through its 6 O, Co2 shares faces with 2 Co and 4 Am, edges with 2 Am, and corners with 2 Am. Through its 9 O, Am shares faces with 3 Co and 1 Am, edges with 3 Co and 4 Am, and corners with 3 Co and 6 Am.", "Another structure of this formula, one built by analogy with a form of EuCoO₃, in space group P2_1/m, lies 138 meV per atom below the crystal. That structure has a formation energy of −2.293 eV per atom and 11.2 Å³ per atom, and is listed with 20 atoms in its primitive cell. On its own mesh of k-points, that structure's gap is zero in r²SCAN+U (a full calculation may find another magnetic order, and a gap that differs by about 1 eV).", "The CoO in the mixture lies 4 meV per atom below its usual form, which is in space group Fm-3m (COD 1533087).", "Occupations of the d shells' natural orbitals, out of 1 for each spin, with U = 2.3 eV on Co: Co1, majority 0.99 × 2, 0.98, 0.38, 0.36 and minority 0.99 × 2, 0.98, 0.34, 0.31; Co2, majority 0.99 × 2, 0.98, 0.38, 0.37 and minority 0.99 × 2, 0.98, 0.36, 0.33.", "The band gap is indirect, from a point near k = (0.37, 0, −0.08) to the zone-boundary point k = (1, 0, −0.5). Both edges of the gap belong to the majority spin. The least direct gap within one spin lies at a point near k = (0.93, 0, −0.06). r²SCAN puts the filled 5f levels of americium too high and the empty ones too low, so the real gap may be much wider than r²SCAN's, as it was by 1.5 to 2 eV in our tests of three dioxides. Here k is in the reciprocal axes of the conventional cell.", "With spin–orbit coupling it has no gap, as the valence and conduction bands, of both spins together, overlap by at least 0.10 eV."]}, "run_times": {"relaxation_and_ground_state": ["r²SCAN+U single point, 6 runs (10 atoms, spin-polarised): from 41 s (90 k-points) to 1.7 min (216 k-points, light settings) on 4 vCPUs (Intel Xeon), summing to 7.5 min.", "r²SCAN+U single point, 26 runs (spin-polarised): from 14 s (10 atoms, 294 k-points, light settings) to 9.2 min (20 atoms, 160 k-points, light settings) on 16 vCPUs (Intel Xeon), summing to 39 min.", "r²SCAN+U single point (20 atoms, 140 k-points, spin-polarised): 26 min on 32 vCPUs (Intel Xeon).", "r²SCAN+U relaxation, 14 runs (spin-polarised): from 43 s (10 atoms, 180 k-points, 2 steps) to 25 min (20 atoms, 192 k-points, 14 steps) on 16 vCPUs (Intel Xeon), summing to 1.7 h.", "r²SCAN+U relaxation, 2 runs (20 atoms, 80 k-points, spin-polarised): 9.2 min (2 steps) and 35 min (14 steps) on 32 vCPUs (Intel Xeon).", "r²SCAN+U search for the lowest filling of the orbitals (10 atoms, 24 k-points, spin-polarised, light settings): 17 min on 4 vCPUs (Intel Xeon).", "r²SCAN+U relaxation, with its SCF unconverged, 4 runs (spin-polarised): from 1.8 min (20 atoms, 80 k-points) to 23 min (20 atoms, 96 k-points, 27 steps) on 16 vCPUs, summing to 29 min.", "r²SCAN+U relaxation, stopped by an error (20 atoms, 96 k-points, spin-polarised, 40 steps): 2.0 h on 32 vCPUs (Intel Xeon).", "r²SCAN+U single point with band energies, 4 runs (10 atoms, spin-polarised): from 17 s (270 k-points, bands at 18 k-points) to 1.9 min (800 k-points, bands at 545 k-points) on 16 vCPUs, summing to 5.0 min.", "r²SCAN+U+SOC single point with band energies (10 atoms, 270 k-points, bands at 18 k-points): 7.0 min on 16 vCPUs (Intel Xeon).", "Together these used 152 vCPU-hours."]}}